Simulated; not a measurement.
{"step": "acac* + CH3CH2OH* → Hacac* + CH3CH2O*", "abbreviations": {"Hacac": "acetylacetone (enol), C5H8O2", "acac": "acetylacetonate, C5H7O2"}, "face": "Pt(111)", "about": "Part of a network of reactions for the thermal atomic layer deposition of Pt on itself. The slab was cut from the crystal at rev-vdW-DF2's lattice (a = 3.954 Å), and is 6.8 Å thick, with its lowest 50% of atoms held. In rev-vdW-DF2's tests of this slab with Cl, CO and an adatom, a finer k-mesh than the energies' moved an energy of adsorption by up to 0.02 eV (1.5%), a wider cell (where the site was the same) by 0.03 eV (1.7%), and more held layers by 0.04 eV (2.7%), where the percentages are of those energies' mean size.", "method": "Plane-wave PAW DFT in our DFT code. rev-vdW-DF2 made the structures and vibrations, from starts that learned potentials proposed, and r²SCAN+rVV10, optB88-vdW and RPBE are single points on those structures. optB88-vdW is close kin to rev-vdW-DF2, so their agreement shows little, and RPBE has no dispersion, so it binds large fragments too weakly. A star marks what is adsorbed. Each fragment is alone in its cell on a clean face, where a film that grows is crowded and rough. Energies are electronic, with no zero-point energy unless they say so. The slab is Pt100, with its lowest 50 atoms held, in a cell of 1.69 nm² by 25 Å, with a dipole correction. Its k-mesh is 2×2 shifted for structures and 2×2 shifted for energies, which are extrapolated from a Gaussian smearing of 0.2 eV. Each energy had a search for lower electronic states. rev-vdW-DF2's also tested for a magnet, and the other methods have spin only where it found one. Wavenumbers are with the slab held still, so by the reduced mass the stretch of a bond to one of its atoms is too low, by up to about half where that atom is much the lighter. Reactants and products are each at their lowest found, and apart, from runs that aren't among those timed here. Atoms count as bonded within 1.22 times the sum of their covalent radii plus 0.1 Å, and hollows of different stacking aren't told apart.", "search": "The learned potential PET-MAD began 18 scans and 40 guesses with the bonds half made, and refined the lowest, which it also tried at 24 other places. Another learned potential climbed from 32 copies of the lowest tops. DFT tried 4 of the lowest paths, and a lower one may exist. Moves between sites and conformers are taken to be faster than the step. One calculator jumped between all these structures, which is the likely cause of any warning on its trajectory's energy.", "known_errors": ["Against 15 barriers of small molecules on Ru, Rh, Ir and NiAl, derived from measurements (three are those of functionals that match molecular beams, one of them RPBE), the mean absolute error was 0.41 eV (46% of the mean size) in rev-vdW-DF2, 0.50 (55%) in r²SCAN+rVV10, 0.35 (39%) in optB88-vdW and 0.16 (18%) in RPBE. On average rev-vdW-DF2 put the 7 from the gas 0.56 eV (77%) too low, the 5 splittings on the surface 0.29 eV (31%) too low and the 3 recombinations 0.28 eV (22%) too high. In rev-vdW-DF2, 29 differences between them of over 0.2 eV (0.87 on average) were 58% off, and 86% had the right sign. So rev-vdW-DF2 missed our pass mark (0.2 eV and 25%, with differences under 50% off and 85% right in sign). RPBE met it. Trends between faces are barely tested. No measured case had a halogen, a precursor or a large ligand, or was on Mo or a silicide.", "A random 162 steps were searched again on PET-MAD alone, about three times as hard and from another seed. In rev-vdW-DF2 its top was over 0.1 eV lower (about 14% of a typical barrier) in 24, and that much higher in 11. Only 10 of the lower ones were converged saddles that lead to the products, and those were at most 0.5 eV lower.", "As a test of the program alone, VASP made r²SCAN+rVV10 single points on the same structures for 1099 steps of smaller fragments without spin. Its barriers differed from our DFT code's by a mean 0.004 eV (0.6% of their mean size), and by at most 0.03."], "outcome": "The top is a saddle that was converged on DFT's forces, with a negative curvature along its mode. DFT relaxations from its two sides gave the structures before and after it. Those could stop at 0.05 eV/Å, so either may be a shelf and no true minimum.", "top_above_the_reactants_eV": {"rev-vdW-DF2": 0.19, "r²SCAN+rVV10": 0.26, "optB88-vdW": 0.17, "RPBE": 0.35, "range": "0.18 eV, 74% of their mean size (0.09 eV without RPBE)"}, "reaction_energy_eV": {"rev-vdW-DF2": 0.15, "r²SCAN+rVV10": 0.03, "optB88-vdW": 0.21, "RPBE": 0.5, "range": "0.47 eV, 211% of their mean size (0.18 eV without RPBE)", "signs": "too near zero to tell"}, "rates": {"about": "By transition-state theory, at kT/h over the highest in free energy of the top and the two sides, with no tunnelling, diffusion or count of equivalent paths. Where two fragments meet, a constant is per site, and is to be multiplied by both coverages. The adsorbate's atoms vibrate harmonically on a rigid slab, with imaginary modes and those under 50 cm⁻¹ raised to that, which understates the entropy of what is loosely bound.", "°C": [200, 300, 400], "forward": {"rev-vdW-DF2_zero_point_change_to_the_top_eV": -0.12, "rev-vdW-DF2_prefactor_over_the_top_at_300_°C_per_s": "1.1e+12", "log10_rate_constant_per_s": {"rev-vdW-DF2": [10.3, 10.7, 10.9], "r²SCAN+rVV10": [10.6, 10.8, 11.0], "optB88-vdW": [9.7, 10.2, 10.5], "RPBE": [6.6, 7.6, 8.3], "range": [4.0, 3.2, 2.7], "range_without_RPBE": [0.9, 0.6, 0.5]}}, "backward": {"rev-vdW-DF2_zero_point_change_to_the_top_eV": -0.13, "rev-vdW-DF2_prefactor_over_the_top_at_300_°C_per_s": "9.6e+12", "log10_rate_constant_per_s": {"rev-vdW-DF2": [13.0, 13.1, 13.1], "r²SCAN+rVV10": [11.9, 12.2, 12.3], "optB88-vdW": [13.0, 13.1, 13.1], "RPBE": [13.0, 13.1, 13.1], "range": [1.1, 0.9, 0.8], "range_without_RPBE": [1.1, 0.9, 0.8]}}}, "in_rev-vdW-DF2": {"apart": {"acac*": "O to 1 Pt (×2); C to 1 Pt (×2)", "CH3CH2OH*": "O to 1 Pt", "CH3CH2O*": "O to 3 Pt", "Hacac*": "C to 1 Pt (×2); O to 1 Pt"}, "along_the_path": {"before": {"eV_against_the_top_on_the_structures_mesh": -0.27, "parting_O22–H23_Å": 0.99, "forming_O6–H23_Å": 1.81, "bonded": "C to 1 Pt; O to 1 Pt (×2)"}, "top": {"eV_against_the_top_on_the_structures_mesh": 0.0, "parting_O22–H23_Å": 1.22, "forming_O6–H23_Å": 1.21, "bonded": "C to 1 Pt (×2); O to 1 Pt (×2)"}, "after": {"eV_against_the_top_on_the_structures_mesh": -0.07, "parting_O22–H23_Å": 1.58, "forming_O6–H23_Å": 1.03, "bonded": "C to 1 Pt (×2); O to 1 Pt (×2)"}}, "at_the_top": {"bonds_to_the_slab_Å": {"C5–Pt(s)": [2.21], "C7–Pt(s)": [2.13], "O14–Pt(s)": [2.15], "O22–Pt(s)": [2.1]}, "own_bonds_Å": {"C1–C5": 1.52, "C5–O6": 1.33, "C5–C7": 1.54, "C7–C9": 1.48, "C9–C10": 1.5, "C9–O14": 1.25, "C15–C19": 1.51, "C19–O22": 1.44, "O6–H23": 1.21, "O22–H23": 1.22}, "bader_charge_e": -0.24, "bader_charges_e": {"C1": 0.01, "C5": 0.64, "O6": -1.09, "C7": -0.07, "C9": 0.86, "C10": 0.01, "O14": -1.03, "C15": 0.01, "C19": 0.48, "O22": -1.0}, "work_function_eV": {"clean": 5.94, "with_it": 4.89}, "d_band_centre_of_the_bonded_atoms_when_clean_eV": -2.17, "largest_move_of_a_slab_atom_Å": 0.18, "wavenumbers_cm-1": "797i 41 67 79 90 100 112 123 135 162 207 210 214 230 254 268 293 327 361 425 440 475 532 585 646 668 765 770 861 877 947 957 975 992 1010 1022 1058 1085 1120 1168 1244 1254 1268 1323 1332 1332 1343 1347 1389 1397 1400 1407 1412 1413 1425 1532 1579 2800 2883 2892 2933 2942 2946 2968 2984 2991 2998 3015 3062", "structure_Å": "C1 0.00 0.00 2.80; H2 0.80 -0.74 2.63; H3 -0.13 0.12 3.89; H4 0.31 0.97 2.37; C5 -1.33 -0.48 2.24; O6 -1.72 -1.67 2.69; C7 -2.39 0.64 2.16; H8 -2.02 1.53 2.70; C9 -3.70 0.19 2.66; C10 -4.26 0.84 3.89; H11 -4.35 1.92 3.72; H12 -3.56 0.70 4.74; H13 -5.24 0.42 4.14; O14 -4.35 -0.74 2.14; C15 -0.98 -5.17 3.29; H16 -1.84 -4.56 3.61; H17 -0.80 -5.95 4.05; H18 -1.26 -5.68 2.35; C19 0.26 -4.32 3.10; H20 1.11 -4.93 2.73; H21 0.57 -3.86 4.05; O22 0.07 -3.23 2.19; H23 -0.84 -2.48 2.51; Pt(s) -1.19 -0.98 0.09; Pt(s) -2.64 1.36 0.18; Pt(s) -4.08 -1.09 0.04; Pt(s) 0.15 -3.46 0.11"}}, "notes": ["Whatever has over nine atoms other than H is in a wider cell than the rest. Each energy is taken against its own cell's clean slab.", "In optB88-vdW, RPBE the top lies below the reactants or the products, so the barrier is only the rise to the higher of those."], "run_times": ["a search for a fragment's poses with the learned potential PET-MAD (114 atoms): 1,303 s on 16 vCPUs (AMD EPYC).", "a search for a step's saddles with the learned potential PET-MAD (123 atoms): 4,083 s on 16 vCPUs (Intel Xeon).", "rev-vdW-DF2 search for a saddle and its ends in our DFT code, with the learned potential PET-MAD choosing the steps, 2 runs (123 atoms): 3,055 to 3,074 s each on 16 vCPUs (Intel Xeon).", "rev-vdW-DF2 relaxation of a slab in our DFT code (100 atoms): 124 s on 16 vCPUs (Intel Xeon).", "rev-vdW-DF2 single point on a slab in our DFT code, with a search for lower electronic states, 3 runs (100 to 123 atoms): 39 to 1,070 s each on 16 vCPUs (AMD EPYC, Intel Xeon).", "r²SCAN+rVV10 single point on a slab in our DFT code, with a search for lower electronic states, 2 runs (100 to 123 atoms): 258 to 337 s each on 16 vCPUs (AMD EPYC).", "optB88-vdW single point on a slab in our DFT code, with a search for lower electronic states, 2 runs (100 to 123 atoms): 83 to 100 s each on 16 vCPUs (AMD EPYC, Intel Xeon).", "RPBE single point on a slab in our DFT code, with a search for lower electronic states, 2 runs (100 to 123 atoms): 78 to 174 s each on 16 vCPUs (AMD EPYC, Intel Xeon).", "searches for saddles and their ends with a learned potential, and not DFT (123 atoms): 34 s on one shared H100.", "rev-vdW-DF2 force constants of an adsorbate by finite differences in our DFT code, 4 runs (123 atoms): 1,666 to 4,871 s each on 16 vCPUs (AMD EPYC, Intel Xeon)."]}